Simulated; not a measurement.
{"formula": "Y6RhAg5", "space_group": "Cmmm", "property": "Bader charges", "method": {"name": "r²SCAN, with Bader's analysis of the density", "program": "our DFT code", "known_error": "In our tests on over 100 crystals, our DFT code's and VASP's mean charges of an element differed by 0.01 e in the median, and by about 0.3 e at most, in perchlorates, where our DFT code's match a calculation with all the electrons."}, "notes": ["A Bader charge is not an oxidation state: in a salt it's usually smaller, and in an alloy it also counts how the atoms share the space.", "Our own script averages the atoms' charges, and gives any maximum of the density on a bond between two like atoms of a non-metal or metalloid to those atoms.", "Electrons between the atoms, as in an electride, count as an atom's unless the density has a maximum there."], "structure": {"cell": {"a": 5.063, "b": 15.196, "c": 7.217}, "sites": [["Y", "4k", 0, 0, 0.2379], ["Y", "8n", 0, 0.3397, 0.2444], ["Rh", "2b", 0.5, 0, 0], ["Ag", "2c", 0.5, 0, 0.5], ["Ag", "4i", 0, 0.1732, 0], ["Ag", "4j", 0, 0.1671, 0.5]], "relaxed_in": "r²SCAN", "starting_structure": "a calculated one from the Alexandria database"}, "values": {"mean_charges_e": {"Y": 1.59, "Rh": -2.16, "Ag": -1.48}, "mean_basin_volumes_Å3": {"Y": 16.7, "Rh": 31.2, "Ag": 29.2}}, "ground_state": {"method": "r²SCAN", "program": "our DFT code", "energy_above_hull_meV_per_atom": 4, "magnetic_order": "none"}, "run_times": {"this_property": ["Our DFT code, r²SCAN single point with Bader charges (12 atoms, 320 k-points): 14 s on 16 vCPUs (AMD EPYC)."]}}